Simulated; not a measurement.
{"formula": "Sr4HgF10", "space_group": "I4/m", "property": "relaxed structure and formation energy", "method": {"name": "r²SCAN", "program": "dft", "known_error": "On oxides and halides in our tests, it missed measured formation enthalpies by 0.07 eV per atom and volumes by 1% on average. Its competing phases and elements may have used any of our builds. Put on one zero, their energies agreed within 0.13 meV per atom in nine of ten, but about one magnetic run in fifty ended in another state."}, "notes": ["A learned potential took the relaxation's first steps, and DFT finished it. No distortion of lower symmetry was looked for, except any that an order of spins or orbitals brings, so the crystal may be unstable against one.", "The values with spin–orbit coupling rest on a further run, with no atom moved. All the others leave it out.", "The hull is built from a list of measured and predicted phases of these elements, in the same method. Most of those were relaxed by a learned potential and then loosely by DFT, which in a few left the potential's cell as it was.", "A label such as F1 counts that element's sites, in the structure's order.", "The formation energy is relative to fcc Sr (ferromagnetic in r²SCAN, unlike the real metal; the moments lower that metal by about 8 meV per Sr atom), solid Hg and F₂ molecules.", "Our list of phases has no other structure of this formula, so none was compared.", "The gap of a halide in r²SCAN is typically 25 to 35% too narrow, by our tests.", "With spin–orbit coupling a gap in r²SCAN is usually too narrow, so it needn't be nearer the real one than the gap without."], "structure": {"cell": {"a": 9.079, "c": 5.745}, "sites": [["Sr", "8h", 0.2015, 0.3998, 0], ["Hg", "2a", 0, 0, 0], ["F", "4d", 0, 0.5, 0.25], ["F", "16i", 0.0987, 0.1964, 0.245]], "relaxed_in": "r²SCAN", "before_relaxation": {"source": "a calculated one from the Alexandria database", "space_group": "I4/m", "cell": {"a": 9.201, "c": 5.818}, "sites": [["Sr", "8h", 0.2012, 0.3998, 0], ["Hg", "2a", 0, 0, 0], ["F", "4d", 0, 0.5, 0.25], ["F", "16i", 0.0992, 0.1973, 0.2464]]}}, "values": {"formation_energy_eV_per_atom": -3.709, "energy_above_hull_meV_per_atom": 6, "cohesive_energy_eV_per_atom": 4.8, "band_gap_eV": 4.3, "gap_is_direct": false, "least_direct_gap_eV": 4.39, "density_g_per_cm3": 5.2, "volume_Å3_per_atom": 15.78, "magnetic_order": "none", "formation_energy_with_spin_orbit_eV_per_atom": -3.705, "band_gap_with_spin_orbit_eV": 4.09, "least_direct_gap_with_spin_orbit_eV": 4.18, "dimensions_of_bonding": 3, "is_polar": false, "nearest_neighbours_Å": {"Hg–F": 2.44, "Sr–F": 2.49}, "neighbours": {"Sr": "8 F (2 at 2.49 and 6 at 2.50 Å) [SrF₈ cube]", "Hg": "8 F at 2.44 Å [HgF₈ cube]", "F1": "4 Sr at 2.50 Å", "F2": "1 Hg at 2.44 Å and 3 Sr (1 at 2.49 and 2 at 2.50 Å)"}, "lowest_mixture_of_other_formulas": [{"formula": "SrF2", "space_group": "Fm-3m", "share_of_atoms": 0.8, "formation_energy_eV_per_atom": -4.24, "structure_is_from": "the Materials Project"}, {"formula": "HgF2", "space_group": "Fm-3m", "share_of_atoms": 0.2, "formation_energy_eV_per_atom": -1.614, "structure_is_from": "the Materials Project"}], "energy_above_that_mixture_meV_per_atom": 6}, "notes_on_the_results": {"notes": ["Through its 8 F, Sr shares edges with 9 Sr and 3 Hg. Through its 8 F, Hg shares edges with 12 Sr.", "The relaxed crystal is itself among the listed phases, one from Alexandria.", "No moments survive from a start with parallel spins.", "The band gap is indirect, from the zone-boundary point k = (1, 0, 0) to Γ. The least direct gap lies at Γ. Here k is in the reciprocal axes of the conventional cell."]}, "run_times": {"relaxation_and_ground_state": ["The learned potential PET-MAD, first guess at the structure, which DFT may not use (15 atoms): 13 s on 4 vCPUs (AMD EPYC).", "r²SCAN single point, 2 runs (15 atoms): 13 s (32 k-points) and 20 s (45 k-points, spin-polarised) on 4 vCPUs (Intel Xeon).", "r²SCAN relaxation (15 atoms, 45 k-points, 5 steps): 19 s on 4 vCPUs (Intel Xeon).", "r²SCAN relaxation (15 atoms, 160 k-points, 2 steps): 11 s on 16 vCPUs (Intel Xeon).", "r²SCAN single point with band energies, 2 runs (15 atoms, 45 k-points): 15 s (bands at 6 k-points) and 27 s (bands at 42 k-points) on 4 vCPUs (Intel Xeon).", "r²SCAN+SOC single point with band energies, 2 runs (15 atoms, 32 k-points): 7 s (with a search for the band edges over many further k-points) and 13 s (bands at 8 k-points) on 16 vCPUs.", "Together these used 15 vCPU-minutes."]}}